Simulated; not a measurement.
{"property": "core-level binding energies and their shifts (XPS)", "surface": "bare β-Si₃N₄(0001)", "species": "ZrCl4 (zirconium tetrachloride), adsorbed whole. Its Zr is bonded to 3 N of the surface; 3 of its Cl are each bonded to 1 Si of the surface.", "structure_from": "r²SCAN+rVV10 in our DFT code relaxed it, after a search with a learned potential. It's the lowest structure found in which the adsorbate stays whole, and its reactions, which may lead lower, weren't searched for. In that functional it lies at -5.88 eV from the clean slab and the free adsorbate.", "series": ["Core levels after adsorption of compounds of Zr on bare β-Si₃N₄(0001), changing the ligands", "Core levels after adsorption of the compounds MCl4 on bare β-Si₃N₄(0001), changing the central atom M", "Core levels after adsorption of ZrCl4 on β-Si₃N₄(0001), changing how the surface is ended"], "slab": "The slab was cut from the bulk crystal, with five atomic planes. Its lowest layers are held at the bulk's places, and their cut bonds are capped with H. Its top was annealed with the learned potential PET-MAD-S 1.6, and r²SCAN+rVV10 then chose among several forms. Here its cell has 45 Si, 60 N, 18 H, Zr and 4 Cl in all, on 1.50 nm², which makes 0.67 of the added species per nm². This is the cleaved face, whose threefold Si and twofold N atoms have states in the gap. The crystal's own narrow channels run straight through the slab, to its held back. The clean face is metastable, as a rearranged form of a slab of 123 atoms lies about 1.5 eV lower in r²SCAN+rVV10.", "definition": "A binding energy is the energy that takes one electron out of that atom's core shell, with the other electrons relaxed and the nuclei held, as in the main line of an X-ray photoelectron spectrum (XPS). It counts from the clean face's vacuum level, with the substrate's own lines held where they are on the clean face, as spectra are aligned in practice. A measured spectrum counts from the sample's Fermi level, and so lies several eV lower, so it's the distances between the lines here, the substrate's included, that compare with one. A shift is this line less the other, so that a positive one is a higher binding energy. Its initial-state part is the change in the depth of the shell's Kohn–Sham level without a hole, and its final-state part is the rest, which is negative where the hole is better screened. Satellites, multiplets and vibrations are left out.", "method": "Plane-wave PAW DFT in VASP 6.6.1, in r²SCAN, HSE06 and PBEsol, all on that one structure, with a cutoff of 450 eV, real-space projectors, Gaussian smearing of 0.05 eV, the Γ point, and the Coulomb kernel cut off across the vacuum. The PAW files are Si_GW, N_GW, H, Zr_sv and Cl_GW. Each energy is the difference of two self-consistent total energies, with and without the hole (ΔSCF). The hole is spherical and has no spin, and the rest of the core is frozen. The runs have no spin. The electron leaves the slab. Our own classical correction turns the thin slab, with a hole in every cell, into a thick solid with one hole. It treats the hole as a charge in a layered dielectric (after Komsa and Pasquarello, Phys. Rev. Lett. 110, 095505, 2013), whose permittivity is the slab's own answer to a field in r²SCAN. With a hole the bands' fillings are held, with few or no empty bands, so VASP's warnings of too few bands and of their order are expected. The energy is minimised until a step gains under 3 meV, or for at most 16 steps (twice, if those still gain over 30), in PBEsol from the ground state's orbitals, and then in each other functional from the last one's. That aims at the state which grows out of the ground state, though where the hole pulls an empty level down, electrons can drift into it. Charges are Bader's, from critic2, and count the hole's own. They're only a rough guide to a shift, since a hole makes its atom's basin swell, and the border between two atoms of one element moves easily. So a species' gain of Bader electrons overstates what the hole draws from the slab, most of all where its atom is bonded to the surface. A bond here is a distance within about 0.4 Å of the sum of two covalent radii.", "scale": "The calculation gives only differences, so each functional is made to match one measured line of each element, which no shift depends on: Zr 3d5/2 at 178.8 eV from the Fermi level in zirconium (as given by the X-Ray Data Booklet), with HSE06 made to match r²SCAN on ZrCl4 gas instead; Cl 2p3/2 at 207.39 eV in HCl gas (as given by Beach, 1985); Si 2p3/2 at 107.1 eV in SiH4 gas (our estimate from the 107.3 eV that Ozaki et al., 2016 give for Si 2p, which we take for the doublet's centre); N 1s at 405.52 eV in NH3 gas (as given by Jana and Herbert, 2023). ", "known_errors": "Our lab check was on OH, water and small molecules on oxides, half of them on TiO₂. r²SCAN missed 14 measured shifts between two lines of one element in one sample by 0.30 eV on average, or 11% of their mean size (HSE06 by 0.31 eV and PBEsol by 0.29 eV), and by 1.1 at most, and had the right sign in 14 of the 14 of 0.2 eV or more. It missed 4 distances between lines of unlike elements by 0.34 eV on average, or 0.16% (HSE06 by 0.26 eV and PBEsol by 0.53 eV), and by 0.5 at most. That met our own marks. It had no case like this one, with such a species on this sort of substrate, so these values' errors may be larger. A transition metal's own line in a compound is less sure: r²SCAN missed 6 measured shifts of Ti, Cr, Fe and Co between gases by 0.45 eV on average, or 18% (HSE06 by 0.30 eV). The scale of Zr is set in a metallic crystal, and carries over to other materials less well. On such scales r²SCAN's binding energies of gases were off from measurements by -0.1 to +0.1 eV for Sn, -1.2 to -0.3 eV for Ti, -1.1 to -0.3 eV for Cr, +0.3 to +0.4 eV for Fe and +0.2 to +0.9 eV for Co (at most 0.3%), and no other element was tested. A distance between such a line and another element's has that error too, and shifts between like compounds should be surer. On the molecules by which we chose the PAW files, r²SCAN's shifts differed on average from those of all-electron PySCF, whose whole core relaxes, by 0.05 eV for Zr (2%; 4 molecules; 0.05 eV in the final-state part alone), 0.09 eV for Cl (3%; 7 molecules; 0.03 eV in the final-state part alone), 0.18 eV for Si (7%; 6 molecules; 0.11 eV in the final-state part alone) and 0.04 eV for N (1%; 8 molecules; 0.02 eV in the final-state part alone). In tests on a few insulators and semiconductors, a line moved by 0.03 eV on average and 0.16 at most with the holes twice as far apart, at the same coverage (21 holes, in PBEsol); by 0.03 eV on average and 0.10 at most with a thicker slab (9 holes, in PBEsol); by 0.01 eV on average and 0.08 at most with a finer k-mesh (15 holes, in PBEsol); by 0.03 eV on average and 0.13 at most with a cutoff of 600 eV and exact projectors (9 holes, in r²SCAN). Between our thin slabs of one compound, the distance of the substrate's own lines from each other varies by up to about 0.4 eV (0.7 in SrTiO₃). No shift of a surface species from a free molecule was checked against measurements, and such a one also has the error of the face's vacuum level. The lines are for this coverage, and include the field of the species in the other cells. In three PBEsol tests outside metals, a quarter of the coverage moved a line by 0.14 to 0.37 eV, or 14 to 27% of the species' change to the vacuum level. A line also depends on its structure: bonds 0.02 Å shorter moved one molecule's Hf 4f by 0.22 eV.", "substrate": {"about": "Its own lines are of a hole on one atom near the clean slab's middle, which is only 3 Å under its outermost atoms, moved by their initial-state shifts to the mean of that element's atoms there.", "binding_energy_eV": {"Si 2p3/2": {"r²SCAN": 106.81, "HSE06": 106.81, "PBEsol": 106.73}, "N 1s": {"r²SCAN": 402.64, "HSE06": 402.66, "PBEsol": 402.81}}, "standard_deviation_of_those_atoms'_levels_in_r²SCAN_eV": {"Si": 0.15, "N": 0.25}, "electronic_permittivity_in_the_slab's_middle_in_r²SCAN": 4.3, "change_of_the_vacuum_level_from_the_clean_face's_in_r²SCAN_eV": 0.16}, "lines": [{"line": "Zr 3d5/2", "atom": "Zr1", "which_is": "Zr in ZrCl4, bonded to 4 Cl, and to 3 N of the surface", "atoms_like_it_with_itself": 1, "bond_lengths_ang": {"Cl": [2.39, 2.73, 2.73, 2.73], "surface N": [2.25, 2.25, 2.25]}, "height_over_the_clean_face's_outermost_heavy_atom_ang": 0.8, "doubt": "Its energy was slow to settle, probably as electrons drifted into a level that the hole pulls down. So every functional's value may include some or all of that transfer, and a measured line may be split, or lie higher. ", "binding_energy_eV": {"r²SCAN": 187.57, "HSE06": 187.62, "PBEsol": 187.17}, "shifts": [{"from": "free ZrCl4's Zr bonded to 4 Cl", "eV": {"r²SCAN": -1.78, "HSE06": -1.73, "PBEsol": -1.79}, "initial-state_part_in_r²SCAN_eV": -0.08, "final-state_part_in_r²SCAN_eV": -1.7}], "in_r²SCAN": {"bader_charge_without_and_with_the_hole_e": [2.41, 2.28], "species'_gain_of_bader_electrons_with_the_hole": 0.73, "correction_for_the_hole's_images_already_included_eV": 2.0}}, {"line": "Cl 2p3/2", "atom": "Cl2", "which_is": "Cl in ZrCl4, bonded to Zr, and to Si of the surface", "atoms_like_it_with_itself": 3, "bond_lengths_ang": {"Zr": [2.73], "surface Si": [2.08]}, "height_over_the_clean_face's_outermost_heavy_atom_ang": 1.5, "binding_energy_eV": {"r²SCAN": 205.36, "HSE06": 205.37, "PBEsol": 205.37}, "shifts": [{"from": "free ZrCl4's Cl bonded to Zr", "eV": {"r²SCAN": -0.63, "HSE06": -0.65, "PBEsol": -0.64}, "initial-state_part_in_r²SCAN_eV": 0.46, "final-state_part_in_r²SCAN_eV": -1.09}], "in_r²SCAN": {"bader_charge_without_and_with_the_hole_e": [-0.73, -0.02], "species'_gain_of_bader_electrons_with_the_hole": 0.26, "correction_for_the_hole's_images_already_included_eV": 2.03}}, {"line": "Cl 2p3/2", "atom": "Cl3", "which_is": "Cl in ZrCl4, bonded to Zr", "atoms_like_it_with_itself": 1, "bond_lengths_ang": {"Zr": [2.39]}, "height_over_the_clean_face's_outermost_heavy_atom_ang": 3.2, "binding_energy_eV": {"r²SCAN": 203.75, "HSE06": 203.76, "PBEsol": 203.83}, "shifts": [{"from": "free ZrCl4's Cl bonded to Zr", "eV": {"r²SCAN": -2.25, "HSE06": -2.27, "PBEsol": -2.18}, "initial-state_part_in_r²SCAN_eV": -0.97, "final-state_part_in_r²SCAN_eV": -1.28}], "in_r²SCAN": {"bader_charge_without_and_with_the_hole_e": [-0.6, 0.07], "species'_gain_of_bader_electrons_with_the_hole": 0.35, "correction_for_the_hole's_images_already_included_eV": 2.23}}, {"line": "Si 2p3/2", "atom": "Si4", "which_is": "surface Si bonded to 3 N, and to Cl of the species", "atoms_like_it_with_itself": 3, "bond_lengths_ang": {"N": [1.69, 1.73, 1.76], "species Cl": [2.08]}, "height_over_the_clean_face's_outermost_heavy_atom_ang": -0.3, "binding_energy_eV": {"r²SCAN": 107.57, "HSE06": 107.63, "PBEsol": 107.45}, "shifts": [{"from": "the substrate's own line", "eV": {"r²SCAN": 0.77, "HSE06": 0.81, "PBEsol": 0.72}, "initial-state_part_in_r²SCAN_eV": 0.82, "final-state_part_in_r²SCAN_eV": -0.05}], "in_r²SCAN": {"bader_charge_without_and_with_the_hole_e": [3.02, 2.83], "correction_for_the_hole's_images_already_included_eV": 1.92}}, {"line": "N 1s", "atom": "N5", "which_is": "surface N bonded to 2 Si, and to Zr of the species", "atoms_like_it_with_itself": 3, "bond_lengths_ang": {"Si": [1.69, 1.75], "species Zr": [2.25]}, "height_over_the_clean_face's_outermost_heavy_atom_ang": -0.3, "binding_energy_eV": {"r²SCAN": 402.27, "HSE06": 402.33, "PBEsol": 402.47}, "shifts": [{"from": "the substrate's own line", "eV": {"r²SCAN": -0.36, "HSE06": -0.33, "PBEsol": -0.35}, "initial-state_part_in_r²SCAN_eV": -0.04, "final-state_part_in_r²SCAN_eV": -0.32}], "in_r²SCAN": {"bader_charge_without_and_with_the_hole_e": [-2.12, -1.64], "correction_for_the_hole's_images_already_included_eV": 1.92}}], "agreement_of_the_functionals": {"shifts_whose_sign_they_agree_on": 5, "shifts_whose_sign_they_disagree_on": 0, "their_mean_span": "0.06 eV, or 5% of the shifts' mean size"}, "clean_face's_top_atoms'_binding_energies_in_r²SCAN_eV": ["N bonded to 3 Si, 0.0 Å deep: 404.16", "Si bonded to 3 N, 0.5 Å deep: 107.24", "N bonded to 2 Si, 0.2 Å deep: 401.74", "Si bonded to 4 N, 1.6 Å deep: 106.64", "N bonded to 3 Si, 1.7 Å deep: 402.12", "N bonded to 3 Si, 1.7 Å deep: 402.98"], "structure": {"about": "In Å, with z along the outward normal. The atoms with lines are numbered, and the rest of the species and the slab's nearest atoms follow.", "cell_ang": [[13.158, 0.0, 0.0], [-6.579, 11.395, 0.0], [0.0, 0.0, 21.0]], "atoms": ["Zr1 0.00 0.00 0.00", "Cl2 -2.35 1.23 0.63", "Cl3 0.00 0.00 2.39", "Si4 -2.75 0.22 -1.15", "N5 -1.63 -1.05 -1.13", "Cl 0.11 -2.65 0.63", "Cl 2.24 1.42 0.63", "N -2.34 1.10 -2.58", "Si -1.46 -2.15 -2.48", "N -4.47 -0.04 -0.93", "Si 1.56 2.27 -1.15", "Si 1.18 -2.49 -1.15", "N -0.09 1.94 -1.13", "N 1.72 -0.89 -1.13", "N 0.22 -2.58 -2.58", "Si -5.28 1.44 -1.34", "Si -2.68 0.21 -4.02", "N -1.92 -1.35 -3.99", "N 2.20 3.89 -0.93", "N 2.27 -3.85 -0.93", "Si -1.13 2.34 -2.48", "N -2.19 -3.73 -2.43", "Si -5.31 -1.46 -1.35", "N -4.47 2.80 -1.10", "N -0.19 -5.27 -1.10", "N 4.66 2.47 -1.10", "N 2.12 1.48 -2.58", "N -4.40 0.01 -4.01", "N -4.54 -2.32 -2.57", "Si 2.59 -0.19 -2.48", "Si 1.39 -5.29 -1.34"]}, "run_times": ["the ground state of a slab in VASP, in PBEsol and then r²SCAN and then HSE06, with its answer to a field (128 atoms): 1,307 s on 16 vCPUs (AMD EPYC).", "a core hole of a slab in VASP, in PBEsol and then r²SCAN and then HSE06, 5 runs (128 atoms): 679 to 997 s each on 16 vCPUs (AMD EPYC, Intel Xeon)."]}